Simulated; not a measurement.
{"formula": "CaAgSi", "space_group": "Imm2", "property": "optical response and colour of a metal", "method": {"name": "r²SCAN", "program": "our DFT code", "known_error": "In our tests on 21 metals, its reflectance near 633 nm missed the measured one by 4 percentage points in the median, but by 19 to 28 in copper, TiN and AuAl₂, and in an earlier test by 38 in VN."}, "notes": ["The spectrum is that of independent particles, without local fields or spin–orbit coupling. The free electrons' damping isn't calculated, but taken as 0.1 eV. The transitions between bands are smeared by 0.1 eV, and their lifetimes, which would smooth peaks and dips, are left out.", "A reflectance is a flat surface's at normal incidence, and the colour is that of its mirror reflection in daylight. They and ε are means over polarisations. The film is free-standing and has that mean ε, and the sunlight is AM1.5G. The sphere is far smaller than the wavelength, and a value for a range is a mean over photon energy.", "r²SCAN puts the filled d bands of Ag too high, so any transitions from them begin too low, in a true metal by some tenths of an eV.", "The lowest plasmon is taken as the first energy at which ε₁ rises through zero with an ε₂ under 2, or under 5 if that zero is sharp. The strongest peak of energy loss can lie far higher. Over 8 eV ε₁ often grazes zero, so the plasmon can be many eV wide, and another zero could have counted. Its energy hasn't been tested against measurement."], "caution": "The crystal's structure or ground state is in some doubt; see the notes after the results.", "structure": {"cell": {"a": 4.536, "b": 6.973, "c": 7.788}, "sites": [["Ca", "2a", 0, 0, 0], ["Ca", "2b", 0, 0.5, 0.0693], ["Ag", "4d", 0, 0.2204, 0.3716], ["Si", "4d", 0, 0.3179, 0.7036]], "relaxed_in": "r²SCAN", "starting_structure": "a calculated one from the Open Quantum Materials Database"}, "values": {"unscreened_plasma_energy_of_free_electrons_eV": 3.28, "least_unscreened_plasma_energy_over_polarisations_eV": 3.08, "polarisation_of_plasmon_and_onset": "along b", "lowest_plasmon_eV": 12.26, "interband_onset_eV": null, "reflectance_percent": {"450 nm": 51, "550 nm": 46, "633 nm": 42, "650 nm": 42}, "permittivity_at_633_nm": {"ε1": 13, "ε2": 13}, "interband_ε2": {"0.5 eV": 17, "0.75 eV": 11, "1 eV": 6.1, "1.25 eV": 7.0, "1.5 eV": 9.5, "2 eV": 13, "3 eV": 19, "5 eV": 6.2}, "colour_CIELAB": {"L*": 74, "a*": -3, "b*": -6, "C*": 6}, "sunlight_absorbed_by_an_opaque_piece_percent": 56, "daylight_through_a_10_nm_film_percent": 24, "width_of_hyperbolic_range_eV": 0.0, "absorption_of_a_small_sphere_in_water_um2_per_um3": {"400 to 700 nm": 9.9, "700 to 1350 nm": 5.3}, "mean_interband_ε2_from_800_to_2500_nm": 9.3}, "ground_state": {"method": "r²SCAN", "program": "our DFT code", "energy_above_hull_meV_per_atom": 1, "magnetic_order": "none"}, "notes_on_the_results": {"notes": ["The free electrons' plasma energy is 3.28 eV (3.3 along a, 3.5 along b and 3.1 along c). The plasmon is given for light polarised along b, where the crystal conducts best. That polarisation's ε₁ first rises through zero at 0.81 eV, but with an ε₂ of 7.6 that is too damped to count as a plasmon. The lowest zero that is sharp, or has little loss, is the plasmon at 12.26 eV.", "Up to 8 eV, the mean ε₂ of the transitions between bands has local peaks of 17 at 0.5 eV and 24 at 2.5 eV. For light polarised along b, the ε₂ of the transitions between bands is already over 1 at 0.3 eV, the lowest energy that is looked at, so no onset is given. A clear window, in which it stays under 1 just above the plasmon, is looked for only where the plasmon lies under 5 eV.", "Between 0.5 and 5 eV, a small sphere of it in water absorbs with its most prominent peak at 0.92 eV, where its cross-section for each volume is 9.0 μm² per μm³ and ε is −2.5 + 8.9i for the polarisation that absorbs most. By 5 eV that cross-section has risen further, to 88. The sphere's plasmon needs ε₁ near −3.5 and a small ε₂.", "From 2.84 eV to 3.12 eV, ε₁ is negative for one polarisation and positive for another, and that is the widest of several such stretches. But to count as hyperbolic it has to be larger in size than ε₂ in both, and no such range is 0.05 eV wide. Within that stretch it comes nearest at 2.90 eV, where ε is 2.2 + 18i along a, −2.8 + 24i along b and 1.1 + 20i along c.", "The remaining notes are on the crystal's structure and ground state.", "Only estimates put some other structures of this formula higher, so one may still be lower. They rest partly on a stored DFT result in VASP's r²SCAN, shifted by a fit to the scale of our DFT code's r²SCAN, and partly on a structure that a learned potential relaxed, and DFT didn't."]}, "run_times": {"this_property": ["Our DFT code, r²SCAN single point with independent-particle optics (6 atoms, 576 k-points, 46 empty bands): 16 min on 4 vCPUs (AMD EPYC)."]}}